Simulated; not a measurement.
{"formula": "YScAg4", "space_group": "P4/mmm", "property": "Bader charges", "method": {"name": "r²SCAN, with Bader's analysis of the density", "program": "our DFT code", "known_error": "In our tests on over 100 crystals, our DFT code's and VASP's mean charges of an element differed by 0.01 e in the median, and by about 0.3 e at most, in perchlorates, where our DFT code's match a calculation with all the electrons."}, "notes": ["Sites are numbered by element in the order of the structure's list, and are given only where an element's atoms differ by 0.05 e or more.", "A Bader charge is not an oxidation state: in a salt it's usually smaller, and in an alloy it also counts how the atoms share the space.", "Our own script averages the atoms' charges, and gives any maximum of the density on a bond between two like atoms of a non-metal or metalloid to those atoms.", "Electrons between the atoms, as in an electride, count as an atom's unless the density has a maximum there."], "structure": {"cell": {"a": 3.617, "c": 9.122}, "sites": [["Y", "1a", 0, 0, 0], ["Sc", "1d", 0.5, 0.5, 0.5], ["Ag", "2g", 0, 0, 0.34], ["Ag", "2h", 0.5, 0.5, 0.1813]], "relaxed_in": "r²SCAN", "starting_structure": "a calculated one from the Open Quantum Materials Database"}, "values": {"mean_charges_e": {"Y": 1.65, "Sc": 1.59, "Ag": -0.81}, "charges_of_unlike_sites_e": {"Ag1": -0.77, "Ag2": -0.85}, "mean_basin_volumes_Å3": {"Y": 15.6, "Sc": 11.6, "Ag": 23.0}}, "ground_state": {"method": "r²SCAN", "program": "our DFT code", "energy_above_hull_meV_per_atom": 10, "magnetic_order": "none"}, "run_times": {"this_property": ["Our DFT code, r²SCAN single point with Bader charges (6 atoms, 726 k-points): 14 s on 4 vCPUs (AMD EPYC)."]}}